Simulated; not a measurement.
{"film": "hydrogenated amorphous silicon carbonitride (SiCN:H) with 39% H", "guest": "Re", "method": "Plane-wave PAW DFT in our DFT code, at Γ, in fixed periodic cells with one added atom of the guest. Many starts were proposed by a learned potential, and r²SCAN found every structure here, with a cutoff of 330 eV, coarse grids and a held total spin. Energies are single points at those structures, with a free spin and the program's search for lower electronic states, in r²SCAN, r²SCAN+rVV10 and PBEsol at 570 eV, and in HSE06 and DD-PBE0 at 510 eV. (The cutoffs are smooth, and the program's warnings quote their upper ends, 10% higher.) Another method may prefer another site, spin or path than r²SCAN's. DD-PBE0 is PBE0 with 1/ε∞ of exact exchange, here 0.3. A full shell with a wide gap was tested for a magnetic state only in r²SCAN. There is no spin–orbit coupling, and no thermal or zero-point term. A cell's highest filled and lowest empty Kohn–Sham levels are given where they lie at the guest, shifted for its images, which can put them outside the gap.", "cells": "The film is modelled by 5 periodic cells, with no surface, which were chosen from 12 for a low energy and a wide gap. Each was built from chosen groups, with no dangling bond, by Wooten, Winer and Weaire's bond switching on our own rough springs, at a chosen 1.9 g/cm³, so its chemistry is assumed, and a deposited film has more defects. The learned potential PET-MAD-S 1.6 then relaxed each, with or without a brief anneal, and kept whichever of 50 or more local disturbances lowered it, and r²SCAN+rVV10 relaxed it to zero stress. This record uses 4 of them.", "check_against_measurements": "We found no measured energy of solution or charge level to check these against. Ten ions' bonds in silica, two silicate glasses and As₂Se₃ were a mean of 3.7% from those in X-ray absorption, and mostly too long, which missed our mark of 3%. The measured ions have compensating charges nearby, which these lack, and six are in a glass of another composition.", "known_errors": "Cells scatter by a median 0.14 eV, and in 10 trials another seed's first search moved the stablest energy by a mean of 0.15 eV (each about 6% of a typical one), and at worst by 0.65 eV. In cells four times as large, 9 energies at charge +1 moved by a mean of 0.02 eV (about 1%), 16 at +2 by 0.10 eV (2%), and 10 at higher charges by 0.25 eV (5%), and at worst by 0.53 eV. About a tenth of charged sites have a potential that is centred away from the guest, and can be further off. VASP's r²SCAN, at the same structures, differed from 21 energies of solution by a mean of 0.04 eV (1.5%). A search twice as hard found a site over 0.1 eV lower for 16 of 81 charges, and ended that much higher for 3. Real films have rarer and deeper sites, and other defects, than a few small cells do, and their density may differ.", "film_alone": {"atoms_in_a_cell": {"Si": 36, "N": 22, "C": 28, "H": 54}, "density_g_per_cm3": 1.89, "r²SCAN_permittivity_at_Γ_as_a_median_of_three_cells": {"static": 4.92, "optical": 3.31}, "gap_at_Γ_eV": {"r²SCAN": 4.04, "r²SCAN+rVV10": 3.95, "PBEsol": 3.52, "HSE06": 4.76, "DD-PBE0": 5.89}}, "definitions": "An energy of solution is that of moving one atom from its own crystal (hcp Re, relaxed in each semilocal method on a dense mesh), or from the vacuum, to the lowest site found in a cell. Any electrons go to or from the middle of that method's gap. A real contact sets another Fermi level, and each eV higher adds the charge × 1 eV, so a negative energy needn't mean that the metal dissolves. A charge is the whole cell's, and needn't be the guest's oxidation state. Its images are corrected by Kumagai and Oba's scheme. Charges from 0 to +3 were tried. A learned potential relaxed over 100 starts in a cell, in its voids and its bonds, and at each charge r²SCAN relaxed the lowest few and some others. In cell 4 r²SCAN also started from low sites found there for Ba. In cell 1 r²SCAN also started from low sites found there for Ca. The guest replaces no atom, so a slow reaction with the film could end lower. A charge has values only if r²SCAN leaves no loose electron, hole or spin in the film in at least half of the cells, though the film's own bonds may take up or give a pair of electrons. A level under 0 or over the gap lies in a band. Two of the film's atoms count as bonded up to 0.33 Å over their covalent radii's sum, unless both are Si, Ge, B or P and they share two or more N, O or C neighbours. A bond is listed as broken or made only if their distance also changes by over 0.5 Å, and a metal's contacts with metals, Si or Ge aren't listed.", "stablest_charge_at_mid-gap": {"r²SCAN": "0", "r²SCAN+rVV10": "0", "PBEsol": "+1", "HSE06": "0", "DD-PBE0": "0"}, "its_mean_energy_of_solution_eV": {"from_its_crystal": {"r²SCAN": 3.39, "r²SCAN+rVV10": 3.42, "PBEsol": 3.46}, "from_the_free_atom": {"r²SCAN": -4.11, "r²SCAN+rVV10": -4.54, "PBEsol": -5.32, "HSE06": -3.48, "DD-PBE0": -3.34}}, "references'_moments_μB": {"the_free_atom": 5.0}, "mean_charge_levels_over_the_valence_edge_eV": {"r²SCAN": {"+3/+2": -0.52, "+2/+1": -0.14, "+1/0": 1.58}, "r²SCAN+rVV10": {"+3/+2": -0.52, "+2/+1": -0.14, "+1/0": 1.6}, "PBEsol": {"+3/+2": -0.48, "+2/+1": -0.39, "+1/0": 1.8}, "HSE06": {"+3/+2": -0.01, "+2/+1": 0.43, "+1/0": 2.2}, "DD-PBE0": {"+3/+2": 0.55, "+2/+1": 1.06, "+1/0": 2.78}}, "methods_agree_on": {"the_stablest_charge": false, "the_sign_from_its_crystal": true, "the_sign_from_the_free_atom": true}, "by_charge": {"0": {"mean_from_its_crystal_eV": {"r²SCAN": 3.39, "r²SCAN+rVV10": 3.42, "PBEsol": 3.51}, "mean_from_the_free_atom_eV": {"r²SCAN": -4.11, "r²SCAN+rVV10": -4.54, "PBEsol": -5.28, "HSE06": -3.48, "DD-PBE0": -3.34}, "r²SCAN_lowest_sites": {"cell 1": {"from_its_crystal_eV": 3.49, "film's_bonds_changed": {"broken": {"Si–C": 1, "Si–H": 1}}, "neighbours_Å": "H 1.67, H 1.82, C 2.21, N 2.46, Si 2.48, N 2.74", "guest's_Bader_charge_e": 0.09, "cell's_moment_μB": 1.0, "guest's_Hirshfeld_moment_μB": 0.79, "highest_filled_level": {"over_the_film's_valence_edge_eV": 0.72, "share_on_the_guest": 0.43}, "lowest_empty_level": {"over_the_film's_valence_edge_eV": 2.1, "share_on_the_guest": 0.58}, "atoms_within_3.6_Å_of_the_guest_xyz": "H 0.50 -1.17 1.07; H 0.01 1.66 -0.74; C -2.19 0.17 -0.25; Si -0.62 -2.28 -0.08; Si -1.56 1.88 -0.01; N 2.29 -0.36 -0.82; Si -0.85 0.73 2.21; H 2.23 0.37 -1.53; N 0.51 -0.85 -2.55; Si 1.69 -1.80 -1.65; N -1.38 2.31 1.65; H 2.42 1.95 1.16; C 0.94 -3.15 -0.61; H 2.71 -0.12 2.07; N -1.37 -2.92 1.31; H 0.07 0.86 3.38"}, "cell 2": {"from_its_crystal_eV": 3.61, "film's_bonds_changed": {"broken": {"Si–N": 1, "Si–H": 1}}, "neighbours_Å": "H 1.72, N 1.88, Si 2.30, Si 2.41, N 2.46", "guest's_Bader_charge_e": 0.26, "cell's_moment_μB": 1.0, "guest's_Hirshfeld_moment_μB": 0.84, "highest_filled_level": {"over_the_film's_valence_edge_eV": 0.83, "share_on_the_guest": 0.61}, "lowest_empty_level": {"over_the_film's_valence_edge_eV": 2.35, "share_on_the_guest": 0.6}, "atoms_within_3.6_Å_of_the_guest_xyz": "H 0.52 -1.45 -0.75; N 0.74 1.19 1.25; Si -1.31 1.59 -1.03; Si -1.63 -0.89 1.54; N 1.82 1.18 -1.18; H 0.54 1.21 2.25; Si 2.01 2.00 0.43; C -1.85 0.21 -2.24; H 2.69 -1.20 0.09; H -1.02 -0.28 -2.75; H -2.45 -0.53 -1.71; H 2.63 0.61 -1.41; H 1.69 -0.91 2.57; H -2.51 -2.32 -0.33; C -2.24 -2.52 0.70; H -1.37 -3.19 0.68; N -2.64 2.35 -0.17; C -0.24 2.95 -1.98; N -3.05 0.15 1.90"}, "cell 3": {"from_its_crystal_eV": 3.09, "film's_bonds_changed": {"broken": {"Si–H": 3, "C–H": 1}, "made": {"Si–N": 1}}, "neighbours_Å": "H 1.63, H 1.64, H 1.66, H 1.69, C 2.17, Si 2.42, Si 2.46, N 2.75", "guest's_Bader_charge_e": 0.49, "cell's_moment_μB": 1.0, "guest's_Hirshfeld_moment_μB": 0.6, "highest_filled_level": {"over_the_film's_valence_edge_eV": 1.83, "share_on_the_guest": 0.38}, "lowest_empty_level": {"over_the_film's_valence_edge_eV": 3.08, "share_on_the_guest": 0.36}, "atoms_within_3.6_Å_of_the_guest_xyz": "H 0.29 1.37 -0.84; H 0.32 -0.30 1.58; H 0.97 -1.31 0.33; H 1.66 0.33 0.01; C -1.66 0.48 -1.33; Si 0.39 1.87 1.49; Si -1.84 0.30 1.61; N 0.42 -1.04 -2.51; H 1.82 1.92 -0.93; H -2.07 1.47 -1.20; H -0.54 -2.76 0.23; H -2.48 -0.25 -1.33; Si -0.68 0.36 -2.90; H -2.02 -2.16 -0.52; C -1.20 -2.88 -0.63; H 2.10 0.42 2.57; C -1.27 1.95 2.44; Si -0.45 -2.52 -2.28; H 1.60 -2.14 2.27; H 3.16 -1.41 -0.57; C 2.04 1.51 2.53"}, "cell 4": {"from_its_crystal_eV": 3.38, "film's_bonds_changed": {"broken": {"Si–C": 2}}, "neighbours_Å": "C 2.10, Si 2.36, C 2.37, Si 2.50", "guest's_Bader_charge_e": 0.16, "cell's_moment_μB": 3.0, "guest's_Hirshfeld_moment_μB": 2.6, "highest_filled_level": {"over_the_film's_valence_edge_eV": 0.79, "share_on_the_guest": 0.49}, "lowest_empty_level": {"over_the_film's_valence_edge_eV": 2.24, "share_on_the_guest": 0.66}, "atoms_within_3.6_Å_of_the_guest_xyz": "C 0.94 -0.88 1.66; Si 2.07 0.24 -1.10; C 0.73 1.06 -1.99; Si -1.57 1.95 0.07; H 0.23 -1.49 2.24; N 1.49 1.99 1.68; H 0.06 -2.69 -1.37; Si 1.74 0.51 2.64; H -1.85 2.31 1.51; Si 2.33 -2.14 1.23; H 1.69 -3.00 0.21; Si 0.65 2.89 -1.76; H 0.84 2.63 2.11; N 2.73 -1.17 -1.85; H -3.00 0.84 -1.61; C 3.34 1.18 -0.14; C -3.27 1.30 -0.64"}}}, "+1": {"mean_from_its_crystal_eV": {"r²SCAN": 3.83, "r²SCAN+rVV10": 3.8, "PBEsol": 3.46}, "mean_from_the_free_atom_eV": {"r²SCAN": -3.67, "r²SCAN+rVV10": -4.16, "PBEsol": -5.32, "HSE06": -3.3, "DD-PBE0": -3.18}, "r²SCAN_lowest_sites": {"cell 1": {"from_its_crystal_eV": 3.88, "charge_correction_in_that_eV": 0.24, "film's_bonds_changed": "none", "neighbours_Å": "H 1.64, H 1.74, Si 2.27, N 2.28, C 2.36, N 2.43, C 2.52, Si 2.60", "guest's_Bader_charge_e": 0.26, "cell's_moment_μB": 0, "highest_filled_level": {"over_the_film's_valence_edge_eV": -0.46, "share_on_the_guest": 0.52}, "lowest_empty_level": {"over_the_film's_valence_edge_eV": 2.83, "share_on_the_guest": 0.31}, "atoms_within_3.6_Å_of_the_guest_xyz": "H 0.73 -0.02 1.47; H -0.07 1.71 -0.31; Si -1.31 -1.86 0.04; N 2.17 -0.05 -0.68; C -2.35 0.15 -0.11; N 0.30 -0.57 -2.35; C 0.57 -2.44 -0.24; Si -1.65 1.90 0.16; Si -0.91 0.69 2.34; Si 1.54 -1.49 -1.48; H 2.20 0.68 -1.41; H 1.15 -2.78 0.61; N -1.41 2.29 1.80; Si -1.12 -1.52 -2.84; H 2.27 2.21 1.41; N -1.78 -2.70 1.42; Si 3.53 0.38 0.38; H 2.68 0.19 2.38; H 0.01 0.78 3.50"}, "cell 2": {"from_its_crystal_eV": 4.43, "charge_correction_in_that_eV": 0.27, "film's_bonds_changed": {"broken": {"Si–C": 1}}, "neighbours_Å": "H 1.73, C 2.09, N 2.17, N 2.40, Si 2.45", "guest's_Bader_charge_e": 0.55, "cell's_moment_μB": 2.0, "guest's_Hirshfeld_moment_μB": 1.66, "highest_filled_level": {"over_the_film's_valence_edge_eV": -0.51, "share_on_the_guest": 0.37}, "lowest_empty_level": {"over_the_film's_valence_edge_eV": 1.22, "share_on_the_guest": 0.62}, "atoms_within_3.6_Å_of_the_guest_xyz": "H 0.35 -0.53 -1.61; C 0.25 -1.96 0.67; N 0.15 1.02 1.91; N -0.13 2.37 -0.38; Si -2.41 -0.35 0.26; H 2.46 -0.28 -0.13; Si -1.36 -0.29 -2.14; H 1.30 -2.24 0.54; H 0.03 -2.05 1.74; H -0.35 -2.71 0.15; H -0.68 0.89 2.55; Si -0.08 2.74 1.32; Si -1.85 2.35 -0.92; N -1.67 1.43 -2.42; C -2.83 -1.15 -1.37; H -2.82 -1.11 1.48; C -3.06 1.44 0.31; Si 1.57 1.26 2.96; C 3.56 -0.32 -0.15"}, "cell 3": {"from_its_crystal_eV": 3.11, "charge_correction_in_that_eV": 0.25, "film's_bonds_changed": {"broken": {"Si–H": 3, "C–H": 1}, "made": {"Si–N": 1}}, "neighbours_Å": "H 1.62, H 1.63, H 1.64, H 1.66, C 2.16, Si 2.50, N 2.60", "guest's_Bader_charge_e": 0.68, "cell's_moment_μB": 0, "lowest_empty_level": {"over_the_film's_valence_edge_eV": 2.24, "share_on_the_guest": 0.37}, "atoms_within_3.6_Å_of_the_guest_xyz": "H 0.26 1.55 -0.38; H 0.26 -0.40 1.56; H 1.57 0.42 0.22; H 1.20 -1.13 0.22; C -1.58 0.66 -1.32; Si -1.80 0.48 1.66; Si 0.42 2.03 1.53; H -0.51 -2.50 0.36; N 0.52 -0.79 -2.42; H -2.40 -0.07 -1.38; H -2.01 1.64 -1.11; H -2.02 -1.96 -0.47; H 1.84 1.96 -1.00; C -1.12 -2.59 -0.55; Si -0.61 0.57 -2.89; Si -0.35 -2.30 -2.23; H 2.08 0.55 2.63; C -1.23 2.12 2.45; H 1.69 -1.98 2.30"}, "cell 4": {"from_its_crystal_eV": 3.9, "charge_correction_in_that_eV": 0.28, "film's_bonds_changed": {"broken": {"Si–H": 1, "C–H": 1}}, "neighbours_Å": "H 1.62, H 1.64, H 1.68, C 2.24, N 2.35, Si 2.42, N 2.42, N 2.52", "guest's_Bader_charge_e": 0.6, "cell's_moment_μB": 0, "highest_filled_level": {"over_the_film's_valence_edge_eV": -0.54, "share_on_the_guest": 0.31}, "lowest_empty_level": {"over_the_film's_valence_edge_eV": 2.61, "share_on_the_guest": 0.34}, "atoms_within_3.6_Å_of_the_guest_xyz": "H -0.58 1.27 0.83; H -0.57 1.24 -0.91; H 1.16 1.18 0.25; C 1.27 0.26 -1.82; N -1.69 -1.45 -0.77; Si -2.41 0.09 0.04; N -0.64 -1.61 1.68; Si 1.19 0.78 2.04; N 1.49 -2.01 -0.28; H 2.09 0.95 -1.63; H 0.79 0.59 -2.74; H 2.33 -1.75 0.23; Si 1.75 -1.51 -1.94; H 2.85 -0.64 1.10; Si -1.53 -2.69 0.50; C 2.32 -0.70 2.05; Si 1.04 -2.08 2.33; Si -1.50 -0.51 2.92; Si -1.33 -1.84 -2.51; C 0.00 0.53 3.43; C -2.89 0.39 1.93"}}}, "+2": {"mean_from_its_crystal_eV": {"r²SCAN": 5.99, "r²SCAN+rVV10": 5.92, "PBEsol": 5.61}, "mean_from_the_free_atom_eV": {"r²SCAN": -1.51, "r²SCAN+rVV10": -2.04, "PBEsol": -3.18, "HSE06": -1.35, "DD-PBE0": -1.29}, "r²SCAN_lowest_sites": {"cell 1": {"from_its_crystal_eV": 6.19, "charge_correction_in_that_eV": 1.09, "film's_bonds_changed": "none", "neighbours_Å": "H 1.74, H 1.85, N 2.25, N 2.26, Si 2.30, C 2.31, C 2.48, Si 2.55", "guest's_Bader_charge_e": 0.61, "cell's_moment_μB": 1.0, "guest's_Hirshfeld_moment_μB": 0.77, "highest_filled_level": {"over_the_film's_valence_edge_eV": -1.36, "share_on_the_guest": 0.55}, "lowest_empty_level": {"over_the_film's_valence_edge_eV": -0.07, "share_on_the_guest": 0.58}, "atoms_within_3.6_Å_of_the_guest_xyz": "H -0.07 1.73 -0.22; H -0.08 0.09 1.85; N 0.30 -0.58 -2.15; N 2.19 -0.04 -0.54; Si -1.32 -1.87 0.18; C -2.30 0.15 0.11; C 0.56 -2.41 -0.08; Si -1.64 1.91 0.31; Si 1.57 -1.52 -1.32; H 2.26 0.67 -1.27; H 1.10 -2.71 0.81; Si -1.08 0.90 2.85; Si -1.13 -1.53 -2.66; N -1.39 2.33 1.96; H 2.23 2.21 1.59; N -1.75 -2.61 1.63; C -1.80 -2.74 -1.39; Si 3.52 0.38 0.57; H 2.57 0.15 2.52"}, "cell 2": {"from_its_crystal_eV": 6.0, "charge_correction_in_that_eV": 1.08, "film's_bonds_changed": {"broken": {"Si–H": 1, "Si–C": 1, "Si–N": 1}, "made": {"Si–N": 1}}, "neighbours_Å": "H 1.64, N 1.87, N 2.23, Si 2.27, C 2.31, N 2.52", "guest's_Bader_charge_e": 0.73, "cell's_moment_μB": 1.0, "guest's_Hirshfeld_moment_μB": 0.77, "highest_filled_level": {"over_the_film's_valence_edge_eV": -0.39, "share_on_the_guest": 0.59}, "lowest_empty_level": {"over_the_film's_valence_edge_eV": 1.06, "share_on_the_guest": 0.52}, "atoms_within_3.6_Å_of_the_guest_xyz": "H 1.03 -0.68 1.08; N 1.14 -0.02 -1.49; N -1.83 -1.09 0.67; Si -0.73 -2.14 -0.26; C -0.95 1.61 1.35; N -1.03 1.59 -1.67; Si 0.59 1.41 -2.35; Si -1.78 2.24 -0.18; H 0.29 -1.37 2.62; H 3.02 -1.08 0.06; Si -3.25 -0.39 -0.13; Si 2.37 -1.06 -2.15; N -2.85 -0.44 -1.80; H 2.07 2.58 -0.81; Si -2.02 -1.37 2.38; N -0.22 -3.35 0.84"}, "cell 3": {"from_its_crystal_eV": 5.83, "charge_correction_in_that_eV": 1.13, "film's_bonds_changed": {"broken": {"Si–H": 3}, "made": {"Si–N": 1}}, "neighbours_Å": "H 1.61, H 1.62, H 1.63, H 1.97, N 2.45", "guest's_Bader_charge_e": 0.6, "cell's_moment_μB": 1.0, "guest's_Hirshfeld_moment_μB": 0.85, "lowest_empty_level": {"over_the_film's_valence_edge_eV": -0.31, "share_on_the_guest": 0.55}, "atoms_within_3.6_Å_of_the_guest_xyz": "H 1.49 0.54 0.32; H 0.28 -0.22 1.58; H 1.13 -1.12 0.37; H -1.44 1.28 -0.39; C -1.69 0.90 -1.43; N 0.48 -0.75 -2.28; Si -1.81 0.46 1.79; H -0.59 -2.50 0.44; Si 0.42 2.08 1.57; H 1.69 1.98 -0.83; H -2.43 0.11 -1.36; C -1.18 -2.57 -0.48; H -2.09 -1.96 -0.41; Si -0.56 0.59 -2.91; Si -0.38 -2.30 -2.16; H -2.19 1.83 -1.70; H 2.06 0.57 2.67; C -1.23 2.11 2.50; H 1.67 -1.97 2.35; H 3.32 -1.12 -0.49"}, "cell 4": {"from_its_crystal_eV": 5.93, "charge_correction_in_that_eV": 1.18, "film's_bonds_changed": "none", "neighbours_Å": "H 1.72, H 1.75, H 1.94, N 2.23, N 2.25, N 2.31", "guest's_Bader_charge_e": 0.91, "cell's_moment_μB": 1.0, "guest's_Hirshfeld_moment_μB": 0.73, "highest_filled_level": {"over_the_film's_valence_edge_eV": -1.21, "share_on_the_guest": 0.36}, "lowest_empty_level": {"over_the_film's_valence_edge_eV": 0.24, "share_on_the_guest": 0.53}, "atoms_within_3.6_Å_of_the_guest_xyz": "H -1.05 1.25 -0.53; H 0.77 1.49 0.49; H 0.58 1.04 -1.53; N -1.69 -1.23 -0.76; N -0.65 -1.38 1.66; N 1.46 -1.76 -0.29; Si -2.45 0.29 0.08; C 1.53 0.55 -1.96; Si 1.18 1.06 2.09; H 2.30 -1.52 0.23; Si 1.78 -1.31 -1.96; Si -1.57 -2.49 0.51; H 2.82 -0.38 1.06; C 2.27 -0.43 2.00; H 2.37 1.13 -1.58; Si 1.03 -1.85 2.33; Si -1.33 -1.60 -2.53; Si -1.51 -0.26 2.92; H 1.36 0.83 -3.01; C -0.02 0.78 3.43; C -2.88 0.63 1.93"}}}, "+3": {"mean_from_its_crystal_eV": {"r²SCAN": 8.53, "r²SCAN+rVV10": 8.42, "PBEsol": 7.85}, "mean_from_the_free_atom_eV": {"r²SCAN": 1.02, "r²SCAN+rVV10": 0.46, "PBEsol": -0.94, "HSE06": 1.04, "DD-PBE0": 1.11}, "r²SCAN_lowest_sites": {"cell 1": {"from_its_crystal_eV": 9.25, "charge_correction_in_that_eV": 2.53, "film's_bonds_changed": {"broken": {"Si–H": 1}, "made": {"Si–N": 1}}, "neighbours_Å": "H 1.65, H 1.67, C 2.31, N 2.33, N 2.34, Si 2.35, N 2.35, C 2.49, Si 2.64", "guest's_Bader_charge_e": 0.81, "cell's_moment_μB": 0, "lowest_empty_level": {"over_the_film's_valence_edge_eV": 0.4, "share_on_the_guest": 0.41}, "atoms_within_3.6_Å_of_the_guest_xyz": "H -0.12 1.35 -0.94; H 0.82 -0.08 1.45; C -2.31 -0.09 -0.12; N -0.91 1.72 1.29; N 2.24 -0.06 -0.65; Si -1.32 -1.95 0.02; N 0.31 -0.67 -2.24; C 0.58 -2.42 -0.17; Si -0.81 0.35 2.41; Si 1.61 -1.55 -1.41; H 2.29 0.64 -1.38; Si -2.31 1.77 0.21; H -0.35 2.55 1.45; H 1.10 -2.70 0.75; Si -1.10 -1.62 -2.81; H 2.31 2.24 1.45; N -1.77 -2.75 1.43; H 0.12 0.70 3.50"}, "cell 2": {"from_its_crystal_eV": 8.55, "charge_correction_in_that_eV": 2.57, "film's_bonds_changed": {"broken": {"Si–H": 1, "Si–C": 1, "Si–N": 1}, "made": {"Si–N": 1}}, "neighbours_Å": "H 1.65, N 1.87, N 2.18, C 2.26, Si 2.35, N 2.43", "guest's_Bader_charge_e": 1.08, "cell's_moment_μB": 2.0, "guest's_Hirshfeld_moment_μB": 1.55, "highest_filled_level": {"over_the_film's_valence_edge_eV": -2.04, "share_on_the_guest": 0.37}, "lowest_empty_level": {"over_the_film's_valence_edge_eV": -0.85, "share_on_the_guest": 0.59}, "atoms_within_3.6_Å_of_the_guest_xyz": "H 1.09 -0.63 1.07; N 1.15 -0.07 -1.48; N -1.76 -1.11 0.67; C -0.86 1.58 1.36; Si -0.70 -2.24 -0.20; N -0.93 1.58 -1.60; Si 0.68 1.41 -2.33; Si -1.72 2.26 -0.15; H 0.40 -1.41 2.67; Si -3.20 -0.40 -0.10; N -2.73 -0.46 -1.75; H 3.09 -1.10 0.12; H 2.14 2.51 -0.75; Si -1.94 -1.38 2.42; Si 2.45 -1.08 -2.12; N -0.12 -3.37 0.91; N -1.43 -2.85 -1.61"}, "cell 3": {"from_its_crystal_eV": 7.79, "charge_correction_in_that_eV": 2.29, "film's_bonds_changed": {"broken": {"Si–C": 2, "Si–H": 1}, "made": {"Si–N": 2}}, "neighbours_Å": "H 1.61, H 1.67, H 1.82, C 2.12, Si 2.19, C 2.32, N 2.37", "guest's_Bader_charge_e": 0.45, "cell's_moment_μB": 0, "lowest_empty_level": {"over_the_film's_valence_edge_eV": 0.03, "share_on_the_guest": 0.37}, "atoms_within_3.6_Å_of_the_guest_xyz": "H 0.46 -1.51 -0.32; H 0.82 -0.46 -1.37; H -1.15 -1.03 -0.97; C 1.94 0.19 0.83; Si 0.29 1.31 -1.73; C -2.11 0.92 0.32; N -0.28 0.62 2.27; H 2.19 -0.74 1.36; Si -1.96 0.05 1.90; Si -2.65 -0.68 -0.31; H 2.76 0.50 0.19; Si 1.36 1.43 2.07; H -1.39 -0.27 -2.76; C -2.36 -1.68 1.31; N -0.12 2.91 -1.50; H 0.99 -3.16 0.19; H 1.18 -2.57 1.82"}, "cell 4": {"from_its_crystal_eV": 8.51, "charge_correction_in_that_eV": 2.62, "film's_bonds_changed": "none", "neighbours_Å": "H 1.71, H 1.76, H 1.95, N 2.22, N 2.22, N 2.23, C 2.46", "guest's_Bader_charge_e": 1.14, "cell's_moment_μB": 0, "lowest_empty_level": {"over_the_film's_valence_edge_eV": -0.03, "share_on_the_guest": 0.4}, "atoms_within_3.6_Å_of_the_guest_xyz": "H 0.49 1.60 0.34; H -1.16 1.25 -0.45; H 0.55 1.07 -1.53; N -0.89 -1.33 1.54; N -1.73 -1.06 -0.89; N 1.29 -1.75 -0.49; C 1.83 -0.29 1.62; Si 0.90 1.26 2.00; C 1.50 0.61 -2.02; Si -2.59 0.39 -0.08; H 2.16 -1.59 0.02; H 2.59 -0.28 0.85; Si 0.77 -1.80 2.17; Si 1.65 -1.24 -2.14; Si -1.77 -2.40 0.34; H 2.36 1.14 -1.61; Si -1.75 -0.17 2.79; Si -1.46 -1.48 -2.69; C -0.27 0.90 3.30; H 1.30 0.98 -3.03; Si 0.95 -3.45 -0.03"}}}}, "doubts": ["Some of these results are doubtful; see the notes after them."], "notes_on_the_results": {"doubts": ["No lower charge than the stablest was tried.", "At charge 0, the cells' sites rank quite differently in PBEsol than in r²SCAN, so the mean there is probably too high, and its levels unsure.", "At charge +1 in cell 4, the film ends 0.07 eV lower in r²SCAN once the guest is taken out again, and that gain isn't counted.", "At charge +1, the cells' sites rank quite differently in PBEsol than in r²SCAN, so the mean there is probably too high, and its levels unsure.", "At charge +2 in cell 4, the film ends 0.07 eV lower in r²SCAN once the guest is taken out again, and that gain isn't counted.", "At charge +3 in cell 4, the film ends 0.07 eV lower in r²SCAN once the guest is taken out again, and that gain isn't counted.", "At charge +3, the cells' sites rank quite differently in PBEsol than in r²SCAN, so the mean there is probably too high, and its levels unsure."]}, "run_times": ["the guest's starting places, by geometry alone, 4 runs: 13 to 18 s each on 4 vCPUs (AMD EPYC 9755).", "relaxations with a learned potential, and not DFT, 32 runs (141 atoms): 5 to 35 s each on one shared H100.", "relaxations at each charge, in r²SCAN at the searches' cutoff, in our DFT code, 4 runs (141 atoms): 219 to 281 s each on one H100.", "relaxations at each charge, in r²SCAN at the searches' cutoff, in our DFT code, 10 runs (141 atoms): 284 to 1,300 s each on 4 vCPUs (AMD EPYC 9755).", "single points in r²SCAN, then r²SCAN+rVV10, then PBEsol, with the search for lower states, in our DFT code, 20 runs (140 to 141 atoms): 51 to 369 s each on 8 vCPUs (AMD EPYC, AMD EPYC 9755).", "single points in HSE06, then DD-PBE0, with the search for lower states, in our DFT code, 4 runs (140 atoms): 12 to 20 s each on one H200.", "relaxations of the film with the guest taken out, in r²SCAN at the searches' cutoff, in our DFT code, 4 runs (140 atoms): 370 to 488 s each on 4 vCPUs (AMD EPYC 9755).", "single points in HSE06, then DD-PBE0, with the search for lower states, in our DFT code, 16 runs (141 atoms): 22 to 61 s each on one H100.", "single points in r²SCAN, with the search for lower states, in our DFT code, 3 runs (140 atoms): 112 to 156 s each on 8 vCPUs (AMD EPYC 9755).", "the free atom in r²SCAN, in our DFT code (1 atoms): 25 s on 8 vCPUs (AMD EPYC).", "the free atom in r²SCAN+rVV10, in our DFT code (1 atoms): 38 s on 8 vCPUs (AMD EPYC).", "the free atom in PBEsol, in our DFT code (1 atoms): 18 s on 8 vCPUs (AMD EPYC).", "the free atom in HSE06, in our DFT code (1 atoms): 29 s on 8 vCPUs (AMD EPYC).", "the free atom in DD-PBE0, in our DFT code (1 atoms): 32 s on 8 vCPUs (AMD EPYC 9755).", "the guest's own crystal, relaxed in r²SCAN, in our DFT code (2 atoms): 18 s on 8 vCPUs (AMD EPYC).", "the guest's own crystal, relaxed in r²SCAN+rVV10, in our DFT code (2 atoms): 19 s on 8 vCPUs (AMD EPYC).", "the guest's own crystal, relaxed in PBEsol, in our DFT code (2 atoms): 13 s on 8 vCPUs (AMD EPYC)."]}